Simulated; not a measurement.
{"formula": "Sr2Rh3PdSn4", "space_group": "P-4m2", "property": "optical response and colour of a metal", "method": {"name": "r²SCAN", "program": "dft", "known_error": "In our tests on 21 metals, its reflectance near 633 nm missed the measured one by 4 percentage points in the median, but by 19 to 28 in copper, TiN and AuAl₂, and in an earlier test by 38 in VN."}, "notes": ["The spectrum is that of independent particles, without local fields or spin–orbit coupling. The free electrons' damping isn't calculated, but taken as 0.1 eV. The transitions between bands are smeared by 0.1 eV, and their lifetimes, which would smooth peaks and dips, are left out.", "A reflectance is a flat surface's at normal incidence, and the colour is that of its mirror reflection in daylight. They and ε are means over polarisations. The film is free-standing and has that mean ε, and the sunlight is AM1.5G. The sphere is far smaller than the wavelength, and a value for a range is a mean over photon energy.", "The lowest plasmon is taken as the first energy at which ε₁ rises through zero with an ε₂ under 2, or under 5 if that zero is sharp. The strongest peak of energy loss can lie far higher. Over 8 eV ε₁ often grazes zero, so the plasmon can be many eV wide, and another zero could have counted. Its energy hasn't been tested against measurement."], "structure": {"cell": {"a": 4.645, "c": 10.436}, "sites": [["Sr", "2g", 0, 0.5, 0.2439], ["Rh", "1a", 0, 0, 0], ["Rh", "2g", 0, 0.5, 0.6263], ["Pd", "1b", 0.5, 0.5, 0], ["Sn", "1c", 0.5, 0.5, 0.5], ["Sn", "1d", 0, 0, 0.5], ["Sn", "2g", 0, 0.5, 0.8768]], "relaxed_in": "r²SCAN", "starting_structure": "a calculated one from the Alexandria database"}, "values": {"unscreened_plasma_energy_of_free_electrons_eV": 4.07, "least_unscreened_plasma_energy_over_polarisations_eV": 2.68, "polarisation_of_plasmon_and_onset": "across c", "lowest_plasmon_eV": 11.62, "interband_onset_eV": null, "reflectance_percent": {"450 nm": 43, "550 nm": 56, "633 nm": 61, "650 nm": 62}, "permittivity_at_633_nm": {"ε1": -7.4, "ε2": 11}, "interband_ε2": {"0.5 eV": 101, "0.75 eV": 53, "1 eV": 29, "1.25 eV": 23, "1.5 eV": 13, "2 eV": 10, "3 eV": 6.5, "5 eV": 6.5}, "plasmonic_quality_−ε1/ε2_at_633_nm": 0.68, "colour_CIELAB": {"L*": 79, "a*": 1, "b*": 13, "C*": 13}, "sunlight_absorbed_by_an_opaque_piece_percent": 36, "daylight_through_a_10_nm_film_percent": 43, "width_of_hyperbolic_range_eV": 0.0, "absorption_of_a_small_sphere_in_water_um2_per_um3": {"400 to 700 nm": 32, "700 to 1350 nm": 5.9}, "mean_interband_ε2_from_800_to_2500_nm": 38}, "ground_state": {"method": "r²SCAN", "program": "dft", "energy_above_hull_meV_per_atom": 15, "magnetic_order": "none"}, "notes_on_the_results": {"notes": ["The free electrons' plasma energy is 4.07 eV (4.6 across c and 2.7 along c). The plasmon is given for light polarised across c, where the crystal conducts best. That polarisation's ε₁ first rises through zero at 3.58 eV, but with an ε₂ of 5.8 that is too damped to count as a plasmon. The lowest zero that is sharp, or has little loss, is the plasmon at 11.62 eV.", "Up to 8 eV, the mean ε₂ of the transitions between bands has a local peak of 6.5 at 5.0 eV. For light polarised across c, the ε₂ of the transitions between bands is already over 1 at 0.3 eV, the lowest energy that is looked at, so no onset is given. A clear window, in which it stays under 1 just above the plasmon, is looked for only where the plasmon lies under 5 eV.", "At 633 nm, depending on the polarisation, it reflects 60% across c and 64% along c, a contrast of 4 points.", "The absorption of a small sphere of it in water has no strong, clear peak between 0.5 and 5 eV. The sphere's plasmon needs ε₁ near −3.5 and a small ε₂.", "From 6.85 eV to 7.68 eV, ε₁ is negative for one polarisation and positive for another, and that is the widest of several such stretches. But to count as hyperbolic it has to be larger in size than ε₂ in both, and no such range is 0.05 eV wide. Within that stretch it comes nearest at 7.29 eV, where ε is −0.69 + 5.2i across c and 0.61 + 4.8i along c."]}, "run_times": {"this_property": ["r²SCAN single point with independent-particle optics (10 atoms, 294 k-points, 147-point k-mesh for the optics, 172 bands, k·p interpolation between the k-points): 1.9 min on 4 vCPUs (AMD EPYC)."]}}